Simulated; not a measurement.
{"film": "amorphous In–Ga–Zn oxide (In:Ga:Zn = 3:2:1)", "defect": "an oxygen vacancy", "method": "Plane-wave PAW DFT in VASP 6.6.1, with the potentials In_d, Ga_d_GW, Zn, O and H, at 450 eV, in a periodic amorphous cell of about 72 metal atoms, made self-consistent at the one k-point (¼, ¼, ¼). Each run begins with a rough one in PBEsol, which in a charged cell gives a BRMIX warning, as it starts from neutral atoms. Every run is a single point at a structure that r²SCAN relaxed in our DFT code, in a cell that a learned potential had quenched. A defect's structure is a minimum from a search about one site. It needn't be the lowest there, nor its charge the stable one. The cell has one defect for about 100 O, and a uniform background cancels any charge. Its O are matched to the perfect film's by the least movement, which also names any vacant site, and a distance from the defect is from the nearest of that site and its H. r²SCAN and LAK are meta-GGAs, and HSE06 is a screened hybrid. A shift is a core electron's binding energy, as XPS sees it, less its element's mean in the perfect cell. An initial-state shift has no hole, and is that of the depth of r²SCAN's 1s level, for the metals too. A shift with the hole comes from the cost in total energy of taking an electron from one atom's O 1s, In 3d, Ga 2p or Zn 2p shell and out of the cell, while the valence electrons relax, without spin, and the atoms and the other core electrons are held. That cost less the 1s level's depth is set against its mean over eight O, or two atoms of that metal, drawn at random from the perfect cell, and the difference is added to the initial-state shift. A defect's cell is aligned with the perfect one on the levels of the half of the atoms that lie furthest from the defect. The atoms described are any hydroxyl's O, the nearest metal to any H on metal and, where electrons are trapped, the nearby metal or pair of metals whose spheres gain most s electrons in r²SCAN. Beside an H, those must also match the metals that hold the electrons in our DFT code. If that leaves no O or no metal, the most changed one is added, which is that within 4 Å whose 1s level the defect moves most, up or down. In, Ga and Zn count as bonded to O within 2.65, 2.35 and 2.5 Å, and to H within 2.45, 2.2 and 2.25, and H to O within 1.3.", "film's_making": "The film is modelled by 8 cubic, periodic and stoichiometric cells of 174 atoms, with no surface and no hydrogen of their own. A learned potential cooled each from a melt, at 10 K/ps from 1,900 to 700 K, at no pressure. r²SCAN relaxed the cells to zero pressure, though a cube keeps a shear stress of about 1 GPa, and aged them: it put a vacancy (neutral, and +2) or a proton at each O, or a hydride beside each metal atom, relaxed, undid that and relaxed again, and kept any form that was over 0.04 eV lower with no O–O or metal–metal bond. A wider search can still find lower ones. A sputtered or ALD film isn't made so, and its structure may differ.", "known_errors": "An initial-state shift can have the wrong sign beside a defect: in our first 450 or so defects, r²SCAN's hole added 0.4 to 1.0 eV at a hydroxyl, and took 0.3 to 1.0 eV from a metal with trapped electrons, 0.2 ± 0.1 from a hydride's metal and 0.1 ± 0.2 from an O beside a vacancy. Beside a charged defect that was alone, with no free carriers, the shifts would be roughly 0.2 eV higher for each positive charge and lower for each negative one, which can be 100% of them, and that isn't added. The few drawn atoms leave the zero of the shifts with a hole unsure by about 0.04 eV, or 8% of a shift of 0.5 eV. In five defects' cells, a cutoff of 600 eV or four k-points moved r²SCAN's shifts by at most 0.01 eV, or 2% of their mean size. Between gases, such shifts were within about 5% of those of PySCF with all electrons, though each metal had only two or three gases. No larger cell was tried, and no second code has repeated a film.", "lab_check": "Against hydroxyls' measured O 1s shifts in eight crystalline hydroxides and oxyhydroxides, r²SCAN's were 14% (0.16 eV) off on average, mostly too small, which passes our bar of 25%. LAK's and HSE06's were 12% off. In amorphous InGaZnO₄, ZnGa₂O₄ and ZnAl₂O₄, seven separations of O 1s from a metal's line, less the same in that metal's own oxide, were 92% (0.23 eV) off in r²SCAN, which misses that bar, though the sources themselves scatter by 0.1 to 0.3 eV. The shifts of metal–metal bonds in GaSe and InSe had the right sign and were 33% too small, but are too few for a test. No shift at a vacancy or a hydride was checked.", "series": "XPS shifts: oxygen vacancies in amorphous In–Ga–Zn oxide (In:Ga:Zn = 3:2:1)", "cell": {"name": "cell 3, site 141", "atoms_with_no_defect": "In36 Ga24 Zn12 O102", "side_Å": 12.99, "film's_density_g/cm³": 6.15}, "charge": "0", "metals_about_the_vacant_site_in_the_perfect_film": "In2GaZn", "atoms_within_4_Å_of_the_defect_or_described_below,_by_their_numbers_in_this_cell,_xyz_in_Å": "the vacant site: 0.00 0.00 0.00; Zn 67: -1.46 -0.04 -0.28; Ga 53: 1.05 0.06 -1.31; In 26: 0.66 -1.81 0.99; O 159: -0.24 -0.56 2.45; O 145: 2.39 -0.80 -0.18; O 97: 1.57 1.88 -1.17; In 16: 0.17 1.53 2.27; O 163: -2.08 1.96 -0.45; O 161: -1.99 -1.06 -1.94; O 148: 2.18 1.36 1.57; O 86: -2.89 -0.58 1.11; In 11: -0.43 2.81 -1.39; O 100: -0.38 1.26 -3.00; O 137: -1.29 -2.93 0.71; O 143: 1.53 -0.75 -2.91; O 111: 0.98 -3.14 -0.86; O 96: 0.44 3.26 0.99; Ga 58: 2.26 2.86 0.41; O 131: -1.91 1.81 2.61; Ga 48: -1.80 0.15 -3.35; In 23: -2.32 -0.16 3.22; O 136: 2.24 -2.40 2.24", "atoms": [{"line": "O 1s of atom 145", "is": "the most changed O within 4 Å", "neighbours_(and_how_many_O_each_metal_has)": "Ga at 1.88 Å (4 O), Ga at 1.95 Å (3 O), Zn at 2.01 Å (5 O), In at 2.32 Å (5 O)", "from_the_defect_Å": 2.52, "in_the_perfect_film": "Ga at 1.85 Å (4 O), Ga at 1.88 Å (4 O), Zn at 1.96 Å (5 O), In at 2.52 Å (6 O)", "moved_from_there_Å": 0.15, "initial-state_shift_in_r²SCAN_eV": 0.31, "of_which_the_change_from_the_perfect_film_eV": 0.22, "shift_with_the_hole_eV": {"r²SCAN": 0.17, "LAK": 0.13, "HSE06": 0.15}}, {"line": "Ga 2p of atom 53", "is": "a metal with a share of the trapped electrons", "neighbours": "O at 1.86, 1.89 and 1.95 Å; nearest metal Zn at 2.71 Å", "from_the_defect_Å": 1.67, "in_the_perfect_film": "O at 1.83, 1.84, 1.88 and 1.89 Å; nearest metal In at 3.15 Å", "moved_from_there_Å": 0.29, "s_electrons_gained_in_r²SCAN": 0.07, "initial-state_shift_in_r²SCAN_eV": 0.2, "of_which_the_change_from_the_perfect_film_eV": 0.19, "shift_with_the_hole_eV": {"r²SCAN": -0.39, "LAK": -0.4, "HSE06": -0.43}}, {"line": "Zn 2p of atom 67", "is": "a metal with a share of the trapped electrons", "neighbours": "O at 2.02, 2.06 and 2.10 Å; nearest metal Ga at 2.71 Å", "from_the_defect_Å": 1.48, "in_the_perfect_film": "O at 1.94, 1.97, 1.99 and 2.04 Å; nearest metal Zn at 3.03 Å", "moved_from_there_Å": 0.47, "s_electrons_gained_in_r²SCAN": 0.06, "initial-state_shift_in_r²SCAN_eV": 1.05, "of_which_the_change_from_the_perfect_film_eV": 0.91, "shift_with_the_hole_eV": {"r²SCAN": 0.39, "LAK": 0.41, "HSE06": 0.34}}], "other_atoms_within_4_Å": {"columns": "the atom (and its neighbours), its distance from the defect in Å, its initial-state shift in r²SCAN, and the change in that from the perfect film, in eV", "rows": ["In 26 (5 O, was 6 O) 2.17 0.64 0.26", "O 159 (In3, was In4) 2.52 -0.07 0.17", "O 97 (In2Ga2) 2.71 0.38 -0.01", "In 16 (5 O, was 6 O) 2.74 0.32 0.00", "O 163 (In3Zn) 2.89 0.51 0.10", "O 161 (InGaZn) 2.97 0.25 -0.05", "O 148 (In2Ga) 3.01 -0.03 0.06", "O 86 (InGaZn2) 3.15 0.57 0.06", "In 11 (6 O) 3.17 0.59 0.00", "O 100 (In2Ga) 3.27 -0.10 -0.02", "O 137 (In2GaZn, was In2Ga) 3.28 0.43 0.07", "O 143 (InGa2) 3.37 -0.02 -0.11", "O 111 (In4Zn) 3.40 0.18 -0.01", "O 96 (In2Ga2) 3.44 0.60 0.00", "Ga 58 (5 O) 3.67 -0.05 0.00", "O 131 (In3) 3.71 0.05 0.10", "Ga 48 (4 O) 3.81 -0.13 -0.03", "In 23 (6 O) 3.97 0.24 0.07", "O 136 (InGaZn) 3.98 -0.20 -0.03"]}, "initial-state_shifts_in_r²SCAN_of_the_cell's_101_O": {"mean_change_from_the_perfect_film_of_the_14_within_4_Å_eV": 0.04, "greatest_eV": {"here": 0.75, "at_the_same_sites_in_the_perfect_film": 0.74}, "number_over_+0.8_eV": {"here": 0, "at_the_same_sites_in_the_perfect_film": 0}}, "mean_seconds_for_one_hole_on_16_vCPUs,_with_the_last_two_starting_from_r²SCAN's_orbitals": {"the start in PBEsol": 266, "r²SCAN": 422, "LAK": 573, "HSE06": 2699}, "run_times": ["r²SCAN ground state, with core levels and field gradients, in VASP, 2 runs (173 to 174 atoms): 560 to 928 s each on 16 vCPUs (AMD EPYC).", "single points with a core hole in r²SCAN, then LAK, then HSE06, in VASP, 3 runs (173 atoms): 3,672 to 4,156 s each on 16 vCPUs (AMD EPYC, Intel Xeon).", "LAK ground state, with core levels and field gradients, in VASP (173 atoms): 978 s on 16 vCPUs (Intel Xeon).", "HSE06 ground state, with core levels and field gradients, in VASP (173 atoms): 4,519 s on 16 vCPUs (AMD EPYC)."]}